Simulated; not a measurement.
{"formula": "ZnIn2SnP4", "space_group": "I-42m", "property": "vacancy", "of": {"defect": "Zn vacancy", "charge": 0}, "method": {"name": "r²SCAN supercell, relaxed in a fixed cell", "program": "dft", "known_error": "In 25 pure metals the vacancy's energy was 0.3 eV from the measured one on average and up to 1.1 eV off, and five vacancies other than O's in compounds with a gap were 0.2 to 1.1 eV too low; no alloy or metallic compound was checked, and of magnetic compounds only two oxides, whose O vacancies were 0.3 and 0.9 eV too high."}, "notes": ["It is in a supercell of 64 atoms that repeats every 11.6 Å.", "In the compound the chemical potential of Zn is at most its element's, and wherever it is lower, the vacancy costs less by as much.", "This functional tends to spread holes that may really be localised, with a distortion and a deep level, and no starting structure was made to localise a single one.", "Only the neutral defect was calculated, though in a crystal with a gap a charged one may cost less.", "The values leave out spin–orbit coupling."], "caution": "Some of these results are doubtful; see the notes after them.", "structure": {"cell": {"a": 5.775, "c": 11.587}, "sites": [["Zn", "2a", 0, 0, 0], ["In", "4d", 0, 0.5, 0.25], ["Sn", "2b", 0, 0, 0.5], ["P", "8i", 0.2401, 0.2401, 0.1189]], "relaxed_in": "r²SCAN", "starting_structure": "a calculated one, made by putting other elements into a structure from the Materials Project or the Crystallography Open Database and relaxing it with the learned potential PET-OMat"}, "values": {"formation_energy_with_its_atom_put_in_its_element_eV": 3.43, "the_same_with_no_atom_moved_eV": 3.68, "element_as": "hcp Zn (space group P6_3/mmc)", "change_of_net_moment_muB": 0.0}, "ground_state": {"method": "r²SCAN", "program": "dft", "energy_above_hull_meV_per_atom": 8, "magnetic_order": "none"}, "notes_on_the_results": {"notes": ["Relaxing moves the nearest atoms: 4 P by 0.16 Å inwards.", "The crystal's gap in r²SCAN is 1.08 eV, and the vacancy leaves 2.0 holes in the valence band or near it. Electrons or holes crowd the band of so small a cell, and an estimate of that, 0.17 eV, has been taken off the energy. Even so, the vacancy's energy can lie 0.5 eV from a lone one's.", "A learned potential (PET-OMat) gave DFT its first guess, and found no other low minimum by pushing the atoms around this vacancy. Two further starting structures for DFT had a new bond between two of the vacancy's anions. Those gave no clearly lower form. Also relaxed: the same site from a starting structure with bonded anions, 0.69 eV higher (its largest move is P's 0.76 Å and its shortest new contact is P–P at 2.38 Å).", "The remaining notes are on the crystal's structure and ground state.", "At its size, the gap in r²SCAN is typically 20 to 40% too narrow, by our tests, and can be under half the real one."]}, "run_times": {"this_property": ["The learned potential PET-OMat, relaxations of a supercell with a vacancy (63 atoms, 1 defect position): 21 s on 16 vCPUs (Intel Xeon).", "r²SCAN relaxation in a fixed cell, 4 runs (9 k-points): from 22 s (63 atoms, 4 steps) to 62 s (63 atoms, 8 steps) on 16 vCPUs (AMD EPYC), summing to 2.8 min.", "r²SCAN single point, 8 runs (63 atoms): from 20 s (16 k-points) to 44 s (9 k-points, spin-polarised) on 16 vCPUs (AMD EPYC), summing to 4.4 min.", "r²SCAN single point, 2 runs (8 atoms): 6 s (72 k-points) and 9 s (128 k-points) on 4 vCPUs (AMD EPYC).", "Together these used 2.0 vCPU-hours.", "Its runs, timed or not, include those on the perfect crystal, but not any shared ones behind its element's energy."]}}